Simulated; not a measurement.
{"series": "Ta(CH3C(CH2)(CH3)N)* → Ta* + CH3C(CH2)(CH3)N*, on the clean faces of conductors", "what_changes": "the face", "about": "These values are gathered from the members' own records, and the series may have further members that aren't given here. A pair of members is compared in the methods that have both. The methods disagree on it if two put it in opposite orders, each by more than any stated margin, and it's otherwise too close to tell if one is within that margin. Signs are counted likewise. A percentage is null where the mean size is within the margin. Agreement between methods doesn't show that they're right.", "quantities": [{"quantity": "the reaction's energy, in eV", "methods_and_checks": ["Plane-wave PAW DFT. rev-vdW-DF2 made the structures and vibrations, from starts that learned potentials proposed, and r²SCAN+rVV10, optB88-vdW and RPBE are single points on those structures. optB88-vdW is close kin to rev-vdW-DF2, so their agreement shows little, and RPBE has no dispersion, so it binds large fragments too weakly. A star marks what is adsorbed. Each fragment is alone in its cell on a clean face, where a film that grows is crowded and rough. Energies are electronic, with no zero-point energy unless they say so. Against 9 binding energies of H, O and small molecules on Ru, Rh and Ir, derived from measurements, the mean absolute error was 0.33 eV (29% of the mean size) in rev-vdW-DF2, 0.49 (43%) in r²SCAN+rVV10, 0.33 (29%) in optB88-vdW and 0.29 (25%) in RPBE. In rev-vdW-DF2, all of them were too strong. RPBE's error is mostly that of NH₃ and two alkanes, which it binds too weakly or not at all. In rev-vdW-DF2, 7 differences between them of over 0.2 eV (0.61 on average) were 25% off, and 100% had the right sign. So rev-vdW-DF2 missed our pass mark (0.2 eV and 25%, with differences under 50% off and 85% right in sign). Trends between faces are barely tested. No measured case had a halogen, a precursor or a large ligand, or was on Mo or a compound. In all 26 whole reactions that were checked against tabulated enthalpies (of metal halides, carbonyls and RuO₄), all four methods put the way from the gaseous precursor to the film too far uphill, by a mean 1.6 to 1.9 eV a molecule (47% to 57% of the mean size). Their spread doesn't show this error, and how it's shared among the steps is unknown."], "members": [{"member": "Al₃Ta(110)", "rev-vdW-DF2": 1.02, "r²SCAN+rVV10": 1.18, "optB88-vdW": 0.99, "RPBE": 1.28}, {"member": "TaSi₂(10-12)", "rev-vdW-DF2": 0.36, "r²SCAN+rVV10": 0.45, "optB88-vdW": 0.37, "RPBE": 0.64}, {"member": "ε-TaN(10-11)", "rev-vdW-DF2": 0.75, "r²SCAN+rVV10": 0.86, "optB88-vdW": 0.7, "RPBE": 0.8}], "agreement": {"margin": 0.05, "all methods but RPBE": {"on_each_member's_sign": {"agree": 3, "disagree": 0}, "on_each_pair's_order": {"agree": 3, "disagree": 0}}, "all methods": {"on_each_member's_sign": {"agree": 3, "disagree": 0}, "on_each_pair's_order": {"agree": 3, "disagree": 0}}, "r²SCAN+rVV10 against rev-vdW-DF2": {"on_each_member's_sign": {"agree": 3, "disagree": 0}, "on_each_pair's_order": {"agree": 3, "disagree": 0}, "mean_difference": 0.12, "mean_absolute_difference_as_percent_of_the_mean_size": 16.9, "mean_absolute_difference_in_changes_between_members_as_percent_of_their_mean_size": 10.6}, "optB88-vdW against rev-vdW-DF2": {"on_each_member's_sign": {"agree": 3, "disagree": 0}, "on_each_pair's_order": {"agree": 3, "disagree": 0}, "mean_difference": -0.0233, "mean_absolute_difference_as_percent_of_the_mean_size": 4.2, "mean_absolute_difference_in_changes_between_members_as_percent_of_their_mean_size": 9.1}, "RPBE against rev-vdW-DF2": {"on_each_member's_sign": {"agree": 3, "disagree": 0}, "on_each_pair's_order": {"agree": 3, "disagree": 0}, "mean_difference": 0.197, "mean_absolute_difference_as_percent_of_the_mean_size": 27.7, "mean_absolute_difference_in_changes_between_members_as_percent_of_their_mean_size": 34.8}}}, {"quantity": "the barrier, as the rise from the reactants to the highest of them, the top and the products, in eV", "methods_and_checks": ["Plane-wave PAW DFT. rev-vdW-DF2 made the structures and vibrations, from starts that learned potentials proposed, and r²SCAN+rVV10, optB88-vdW and RPBE are single points on those structures. optB88-vdW is close kin to rev-vdW-DF2, so their agreement shows little, and RPBE has no dispersion, so it binds large fragments too weakly. A star marks what is adsorbed. Each fragment is alone in its cell on a clean face, where a film that grows is crowded and rough. Energies are electronic, with no zero-point energy unless they say so. Against 15 barriers of small molecules on Ru, Rh, Ir and NiAl, derived from measurements (three are those of functionals that match molecular beams, one of them RPBE), the mean absolute error was 0.41 eV (46% of the mean size) in rev-vdW-DF2, 0.50 (55%) in r²SCAN+rVV10, 0.35 (39%) in optB88-vdW and 0.16 (18%) in RPBE. On average rev-vdW-DF2 put the 7 from the gas 0.56 eV (77%) too low, the 5 splittings on the surface 0.29 eV (31%) too low and the 3 recombinations 0.28 eV (22%) too high. In rev-vdW-DF2, 29 differences between them of over 0.2 eV (0.87 on average) were 58% off, and 86% had the right sign. So rev-vdW-DF2 missed our pass mark (0.2 eV and 25%, with differences under 50% off and 85% right in sign). RPBE met it. Trends between faces are barely tested. No measured case had a halogen, a precursor or a large ligand, or was on Mo or a silicide. In all 26 whole reactions that were checked against tabulated enthalpies (of metal halides, carbonyls and RuO₄), all four methods put the way from the gaseous precursor to the film too far uphill, by a mean 1.6 to 1.9 eV a molecule (47% to 57% of the mean size). Their spread doesn't show this error, and how it's shared among the steps is unknown."], "members": [{"member": "Al₃Ta(110)", "note": "The top moves an atom of the slab by 1.49 Å, so it doesn't simply lie on the face as that was cut.", "rev-vdW-DF2": 2.09, "r²SCAN+rVV10": 2.25, "optB88-vdW": 1.98, "RPBE": 2.18}, {"member": "TaSi₂(10-12)", "note": "On a rigid slab the saddle has no imaginary mode, so its lowest one is left out of the rates. The top moves an atom of the slab by 0.97 Å, so it doesn't simply lie on the face as that was cut.", "rev-vdW-DF2": 1.6, "r²SCAN+rVV10": 1.75, "optB88-vdW": 1.49, "RPBE": 1.68}, {"member": "ε-TaN(10-11)", "rev-vdW-DF2": 1.16, "r²SCAN+rVV10": 1.2, "optB88-vdW": 1.14, "RPBE": 1.38}], "agreement": {"margin": 0.05, "all methods but RPBE": {"on_each_member's_sign": {"agree": 3, "disagree": 0}, "on_each_pair's_order": {"agree": 3, "disagree": 0}}, "all methods": {"on_each_member's_sign": {"agree": 3, "disagree": 0}, "on_each_pair's_order": {"agree": 3, "disagree": 0}}, "r²SCAN+rVV10 against rev-vdW-DF2": {"on_each_member's_sign": {"agree": 3, "disagree": 0}, "on_each_pair's_order": {"agree": 3, "disagree": 0}, "mean_difference": 0.117, "mean_absolute_difference_as_percent_of_the_mean_size": 7.2, "mean_absolute_difference_in_changes_between_members_as_percent_of_their_mean_size": 12.9}, "optB88-vdW against rev-vdW-DF2": {"on_each_member's_sign": {"agree": 3, "disagree": 0}, "on_each_pair's_order": {"agree": 3, "disagree": 0}, "mean_difference": -0.08, "mean_absolute_difference_as_percent_of_the_mean_size": 4.9, "mean_absolute_difference_in_changes_between_members_as_percent_of_their_mean_size": 9.7}, "RPBE against rev-vdW-DF2": {"on_each_member's_sign": {"agree": 3, "disagree": 0}, "on_each_pair's_order": {"agree": 3, "disagree": 0}, "mean_difference": 0.13, "mean_absolute_difference_as_percent_of_the_mean_size": 8.0, "mean_absolute_difference_in_changes_between_members_as_percent_of_their_mean_size": 15.1}}}]}